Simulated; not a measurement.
{"formula": "In2IrO6", "space_group": "Pnnm", "property": "dielectric response", "method": {"name": "r²SCAN finite displacements for the vibrations and the Born charges, by forces and Berry phases, and HSE06 perturbation theory for the electronic permittivity, at 0 K, in its magnetic order and averaged over that order's domains", "program": "dft", "known_error": "In our tests of this method on magnetic insulators in which HSE06 gave a value, most of them with a U, the electronic permittivity was typically 5% from the measured one (12 crystals, whose mean errors reached 10%), and the static one typically 7% (15, many measured at room temperature, whose mean errors reached 21%), but no tested crystal had a moment on a 4d or 5d metal."}, "notes": ["Perturbation theory here doesn't take r²SCAN with spin, so the electronic permittivity is HSE06's, on the same structure.", "The indices and the reflectance, at normal incidence, hold well below the gap and above the vibrations, and the polarisability is by Clausius and Mossotti's relation. A single permittivity is a mean over directions, and the single index and the reflectance follow from the mean electronic permittivity. The principal indices are listed lowest first, and the birefringence is their spread.", "Tensors have x along a and y in the plane of a and b, and a Born tensor is that of the atom at its site's listed position, with a row for each direction of the field. An element's sites are numbered in the structure's order.", "The listed frequencies are harmonic, at Γ and transverse, with each degenerate set given once. Stability away from Γ wasn't calculated.", "The values leave out spin–orbit coupling.", "The remaining notes are on the crystal's structure and ground state.", "The magnetic orders were compared without spin–orbit coupling, which is strong on Ir, and can change which is lowest.", "r²SCAN can choose the wrong magnetic order, or give one to a crystal that really has none."], "caution": "Some of these results are doubtful; see the notes after them.", "structure": {"cell": {"a": 5.049, "b": 5.38, "c": 8.784}, "sites": [["In", "4e", 0, 0, 0.2004], ["Ir", "2c", 0, 0.5, 0], ["O", "4g", 0.1915, 0.1994, 0], ["O", "8h", 0.2123, 0.6581, 0.1575]], "relaxed_in": "r²SCAN", "starting_structure": "a calculated one from the Alexandria database"}, "values": {"static_permittivity": 21.3, "electronic_permittivity": 6.34, "ionic_permittivity": 14.9, "refractive_index": 2.52, "principal_refractive_indices": [2.17, 2.39, 2.935], "birefringence": 0.765, "reflectance_below_the_gap": 0.186, "electronic_polarisability_Å3_per_formula_unit": 18.2, "static_permittivity_tensor": [[9.56, 0, 0], [0, 36.5, 0], [0, 0, 17.7]], "electronic_permittivity_tensor": [[4.71, 0, 0], [0, 8.61, 0], [0, 0, 5.71]], "born_charges_e": [{"site": "In", "mean": 3.75, "tensor": [[2.9, 0.31, 0], [0.3, 4.46, 0], [0, 0, 3.9]]}, {"site": "Ir", "mean": 7.28, "tensor": [[5.8, 1.26, 0], [-0.72, 8.52, 0], [0, 0, 7.5]]}, {"site": "O1", "mean": -2.45, "tensor": [[-1.19, 1.01, 0], [0.34, -4.45, 0], [0, 0, -1.71]]}, {"site": "O2", "mean": -2.47, "tensor": [[-2.31, -0.32, -1.36], [-0.32, -2.14, -0.93], [-1.37, -0.95, -2.97]]}], "infrared_active_frequencies_cm-1": [68, 83, 152, 162, 208, 209, 209, 259, 267, 294, 321, 322, 347, 474, 478, 536, 575, 627, 638, 645, 655], "permittivity_that_each_adds": [3.93, 0.0, 0.37, 1.15, 0.89, 0.07, 0.92, 1.41, 0.02, 1.43, 0.26, 0.43, 0.76, 1.06, 0.5, 0.07, 0.78, 0.42, 0.38, 0.0, 0.04], "other_optical_frequencies_cm-1": [72, 116, 123, 128, 137, 157, 166, 178, 199, 209, 277, 307, 309, 326, 332, 339, 354, 376, 446, 497, 502, 510, 528, 606, 634, 643, 669, 692, 733, 734], "highest_polar_longitudinal_frequency_cm-1": 749}, "ground_state": {"method": "r²SCAN", "program": "dft", "energy_above_hull_meV_per_atom": 86, "magnetic_order": "antiferromagnetic"}, "notes_on_the_results": {"notes": ["Of the 14.9 that the ions add to the mean permittivity, 3.93 comes from the vibration at 68 cm⁻¹ (kinetic energy 66% Ir, 19% In and 15% O), 1.43 from that at 294 cm⁻¹ (80% O and 20% Ir) and 1.41 from that at 259 cm⁻¹ (98% O). The polar vibrations' mean frequency, weighted by what each adds and taken over inverse squares, is 122 cm⁻¹.", "The lowest optical vibration's kinetic energy is 66% Ir, 19% In and 15% O, and the highest one's 99% O.", "Where the gap without exact exchange is narrow or closed, as it is here, HSE06's electronic permittivity can be far off.", "The structure's symmetry forbids piezoelectricity.", "A comparison in PBEsol, with a U of 2.5 eV on Ir, on the crystal relaxed again, gave no result. In PBEsol+U the least direct gap is only 0.28 eV, under our limit of 0.3 eV, below which the response to a field may not be converged. That relaxation, and any run in PBEsol with phonons or Berry phases, count in this record's times, but not in its values.", "The remaining notes are on the crystal's structure and ground state.", "Without a U, the gap in r²SCAN of a compound with moments on an open d shell can be several times too narrow."]}, "run_times": {"this_property": ["r²SCAN finite-difference Γ-point phonons with their ground state (36 atoms, 90 k-points, spin-polarised): 27 min on 16 vCPUs (AMD EPYC).", "r²SCAN single point with Berry-phase polarisation, 31 runs (36 atoms, 5×5×5 k-mesh, spin-polarised): 31 s to 2.5 min each on 16 vCPUs, summing to 49 min.", "HSE06 single point (36 atoms, 3×3×3 k-mesh, spin-polarised): 96 s on 16 vCPUs (AMD EPYC).", "HSE06 DFPT permittivity and Born charges with their ground state (36 atoms, 3×3×3 k-mesh, further k-points of its own for the field's response, spin-polarised): 30 min on 32 vCPUs (AMD EPYC).", "PBEsol+U single point, 8 runs (36 atoms, spin-polarised): from 6 s (3×3×3 k-mesh) to 34 s (128 k-points) on 16 vCPUs (AMD EPYC), summing to 2.1 min.", "PBEsol+U search for the lowest filling of the orbitals (36 atoms, 8 k-points, spin-polarised, light settings): 13 s on 4 vCPUs (AMD EPYC).", "PBEsol+U relaxation (36 atoms, 36 k-points, spin-polarised, 4 steps): 20 s on 16 vCPUs (AMD EPYC).", "PBEsol+U single point with band energies, 4 runs (36 atoms, 90 k-points, spin-polarised): from 27 s (bands at 10 k-points) to 71 s (bands at 111 k-points) on 16 vCPUs (AMD EPYC), summing to 2.8 min.", "Together these used 38 vCPU-hours."]}}